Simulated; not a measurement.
{"formula": "CoNiPd2", "space_group": "P4/mmm", "property": "relaxed structure and formation energy", "method": {"name": "r²SCAN", "program": "dft", "known_error": "On magnetic metals in our tests, it missed measured formation enthalpies by 0.08 eV per atom and volumes by 2% on average. Its competing phases and elements may have used any of our builds. Put on one zero, their energies agreed within 0.13 meV per atom in nine of ten, but about one magnetic run in fifty ended in another state."}, "notes": ["A learned potential took the relaxation's first steps, and DFT finished it. No distortion of lower symmetry was looked for, except any that an order of spins or orbitals brings, so the crystal may be unstable against one.", "The hull is built from a list of measured and predicted phases of these elements, in the same method. Most of those were relaxed by a learned potential and then loosely by DFT, which in a few left the potential's cell as it was.", "In our tests the cohesive energies of 22 transition metals missed by 0.4 eV per atom on average, and a compound carries its elements' errors in proportion.", "The states at the Fermi level are averaged over about 0.1 eV.", "The formation energy is relative to ferromagnetic fcc Co (lower in r²SCAN than its usual form), ferromagnetic fcc Ni and fcc Pd (ferromagnetic in r²SCAN, unlike the real metal; the moments lower that metal by about 10 meV per Pd atom).", "Our list of phases has no other structure of this formula, so none was compared.", "r²SCAN puts the magnetic metals Cr, Fe and Co too low in energy beside many of their compounds, so one that has been made can seem unstable, most of all where that element is among its competing phases. In our tests, the formation energies of CoSb, Co₂P, Zr₂Co, HfCo₂, FeGe, FeSi and Cr₃Si lay about 0.1 to 0.2 eV per atom above measured ones, but those of Pt's alloys with Cr or Fe (CrPt₃, FePt, FePt₃ and Fe₃Pt) lay about as far below.", "r²SCAN can give a metal moments that are too large, or that the real one lacks, and can choose the wrong order."], "values": {"formation_energy_eV_per_atom": 0.049, "energy_above_hull_meV_per_atom": 74, "cohesive_energy_eV_per_atom": 4.35, "band_gap_eV": 0.0, "states_at_fermi_level_per_eV_per_atom": 1.2, "unenhanced_sommerfeld_coefficient_mJ_per_K2_per_mol_of_atoms": 2.82, "density_g_per_cm3": 10.57, "volume_Å3_per_atom": 12.98, "magnetic_order": "ferromagnetic", "kind_of_order_is_decided_in_this_method": true, "net_moment_μB_per_formula_unit": 3.55, "dimensions_of_bonding": 3, "is_polar": false, "nearest_neighbours_Å": {"Ni–Pd": 2.62, "Co–Pd": 2.63}, "neighbours": {"Co": "8 Pd at 2.63 Å and 4 Co at 2.66 Å [cuboctahedron]", "Ni": "8 Pd at 2.62 Å and 4 Ni at 2.66 Å [cuboctahedron]", "Pd": "4 Ni at 2.62 Å, 4 Co at 2.63 Å and 4 Pd at 2.66 Å [cuboctahedron]"}, "shortest_distances_of_other_pairs_Å": {"Co–Ni": 3.67}, "lowest_mixture_of_other_formulas": [{"formula": "Co2NiPd6", "space_group": "Fmmm", "share_of_atoms": 0.5, "formation_energy_eV_per_atom": -0.027, "structure_is_by_analogy": true}, {"formula": "CoNi", "space_group": "Pmma", "share_of_atoms": 0.278, "formation_energy_eV_per_atom": -0.024, "structure_is_from": "our own calculations"}, {"formula": "NiPd3", "space_group": "P4/mmm", "share_of_atoms": 0.222, "formation_energy_eV_per_atom": -0.023, "structure_is_by_analogy": true}], "energy_above_that_mixture_meV_per_atom": 74}, "structure": {"cell": {"a": 2.66, "c": 7.338}, "sites": [["Co", "1a", 0, 0, 0], ["Ni", "1b", 0, 0, 0.5], ["Pd", "2h", 0.5, 0.5, 0.2509]], "relaxed_in": "r²SCAN", "before_relaxation": {"source": "a calculated one from the Alexandria database", "space_group": "P4/mmm", "cell": {"a": 2.692, "c": 7.357}, "sites": [["Co", "1a", 0, 0, 0], ["Ni", "1b", 0, 0, 0.5], ["Pd", "2h", 0.5, 0.5, 0.2483]]}}, "notes_on_the_results": {"notes": ["The relaxed crystal is itself among the listed phases, one built by analogy with a form of CoNiPt₂."]}, "run_times": {"relaxation_and_ground_state": ["The learned potential PET-OMat, first guess at the structure, which DFT may not use (4 atoms): 11 s on 4 vCPUs (AMD EPYC).", "r²SCAN single point, 18 runs: from 6 s (4 atoms, 588 k-points, light settings) to 34 s (8 atoms, 400 k-points, spin-polarised, light settings) on 4 vCPUs (AMD EPYC), summing to 5.4 min.", "r²SCAN single point (16 atoms, 192 k-points, spin-polarised, light settings): 20 s on 16 vCPUs (AMD EPYC).", "r²SCAN relaxation (4 atoms, 726 k-points, spin-polarised, 6 steps): 20 s on 4 vCPUs (AMD EPYC).", "r²SCAN relaxation, 3 runs (spin-polarised): from 14 s (8 atoms, 392 k-points, 5 steps) to 16 s (8 atoms, 384 k-points, 7 steps) on 16 vCPUs (AMD EPYC), summing to 46 s.", "r²SCAN single point (8 atoms, 300 k-points, spin-polarised, light settings): 32 s on 4 vCPUs (AMD EPYC).", "r²SCAN single point with band energies (4 atoms, 3,888 k-points, bands at 355 k-points, spin-polarised): 10 s on 16 vCPUs (AMD EPYC).", "Together these used 46 vCPU-minutes."]}}